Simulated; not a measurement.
{"formula": "Tl4CdPu3O12", "space_group": "Im-3m", "property": "Bader charges", "method": {"name": "r²SCAN+U (U = 1 eV on Pu), with Bader's analysis of the density", "program": "our DFT code", "known_error": "In our tests on over 100 crystals, our DFT code's and VASP's mean charges of an element differed by 0.01 e in the median, and by about 0.3 e at most, in perchlorates, where our DFT code's match a calculation with all the electrons."}, "notes": ["Sites are numbered by element in the order of the structure's list, and are given only where an element's atoms differ by 0.05 e or more.", "A Bader charge is not an oxidation state: in a salt it's usually smaller, and in an alloy it also counts how the atoms share the space.", "Our own script averages the atoms' charges, and gives any maximum of the density on a bond between two like atoms of a non-metal or metalloid to those atoms.", "The values leave out spin–orbit coupling.", "The remaining notes are on the crystal's structure and ground state.", "r²SCAN+U can choose the wrong magnetic order, or give one to a crystal that really has none."], "caution": "The crystal's structure or ground state is in some doubt; see the notes after the results.", "structure": {"cell": {"a": 8.578}, "sites": [["Tl", "8c", 0.25, 0.25, 0.25], ["Cd", "2a", 0, 0, 0], ["Pu", "6b", 0, 0.5, 0.5], ["O", "12d", 0.25, 0, 0.5], ["O", "12e", 0.2748, 0, 0]], "relaxed_in": "r²SCAN+U (U = 1 eV on Pu)", "starting_structure": "a calculated one from the Alexandria database"}, "values": {"mean_charges_e": {"Tl": 0.79, "Cd": 1.41, "Pu": 2.69, "O": -1.05}, "charges_of_unlike_sites_e": {"O1": -1.1, "O2": -1.01}, "mean_basin_volumes_Å3": {"Tl": 24.9, "Cd": 14.8, "Pu": 13.6, "O": 13.4}}, "ground_state": {"method": "r²SCAN+U", "program": "our DFT code", "energy_above_hull_meV_per_atom": 182, "magnetic_order": "ferromagnetic", "kind_of_order_is_decided_in_this_method": false}, "notes_on_the_results": {"notes": ["The remaining notes are on the crystal's structure and ground state.", "The ground state's moments on plutonium are the spins alone, without the orbital moments that spin–orbit coupling brings. The real moments on plutonium, and their order, may be quite different, or they may vanish.", "The magnetic order is undecided, since the lowest states are too close to rank with confidence.", "The gap depends on the order: in r²SCAN+U and on the same k-points, another state, with opposed spins and no net moment, has a gap that is 0.18 eV wider.", "An order of the f orbitals shifts atoms by up to 0.05 Å, which is averaged out in the structure that is given."]}, "run_times": {"this_property": ["Our DFT code, r²SCAN+U single point with Bader charges (20 atoms, 108 k-points, spin-polarised): 53 s on 16 vCPUs (Intel Xeon)."]}}